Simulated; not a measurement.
{"material": "amorphous SiO₂/largely crystalline HfO₂ with an oxide layer of 75% P and 25% Nd", "family": "dipole layers between amorphous silica and largely crystalline hafnia", "design": {"dopant": "P", "codopant": "Nd", "share": 25}, "added_cations_1e14_per_cm2": {"Nd": 1.81, "P": 5.44}, "method": "Learned potentials made this structure. NEP89 quenched the two films, and PET-MAD relaxed them, and then, with every mass set to 25 u, melted the middle of the stack at 5000 K, held it at 3200 K for 4.5 ps, cooled it to 1400 K in 9 ps and then to 100 K, and relaxed it. r²SCAN in our DFT code at 500 eV (PAW, Γ point, dipole correction) then relaxed it for up to 12 steps, towards 0.12 eV/Å. Atoms tagged 0 stayed where the potentials put them, and those tagged 2 moved as one body. The undoped stacks' and crystalline oxides' values were calculated beforehand in our DFT code, with the same PAW files. A threshold shift is the vacuum step of a blank, which is the same stack with a layer of HfO₂, less this stack's. The learned potential is poor for open 4f shells, so it melted La in place of Nd, and only the DFT relaxation tells the two apart. There Nd is trivalent, with its 4f electrons held in the core, so their levels are left out of the gap. In trials with P alone, no chain of bonds joined the silica to the hafnia in 3 of 16 cells. The shift of such a cell is that of two separate faces with the oxide between them, and not of a bonded gate stack.", "check_against_measurements": "This method missed its check: for six elements, differences between mean shifts were 0.32 V off, where 0.25 was allowed and predicting no change gives 0.44. That supports a large change's direction, and not its size. The other quantities are unchecked. No measured shift was compared for Nd. No measured shift was compared for P.", "limits": "There is no silicon channel, gate metal or fixed charge, and the layer was put at the interface by hand. The potentials have no explicit long-range electrostatics. PET-MAD's energies favour large dipoles more than r²SCAN's do, so it probably exaggerates differences between layers. The slab's free faces can set its gap. The melt's height is fixed by an assumed volume for each oxide, which the added thickness mostly repeats.", "note": "This is one small glass. Its step scatters from glass to glass by 0.6 to 1.2 V, depending on the layer, so only the mean of many is a prediction. A state's shares are as our DFT code divides it among the atoms, and another division would give other shares.", "caution": "Some of these results are doubtful; see the notes after them.", "zero_of_the_shifts": "The blank only adds HfO₂ to HfO₂, which should shift nothing, yet its vacuum step lies 0.26 ± 0.05 V from that of the stack with no layer, for an unknown cause. So the zero of these shifts is unsure by about that much, and those from the blank were mostly more negative than the measured ones.", "threshold_shift_of_all_cells_V": {"mean": -0.706, "standard_error": 0.099, "cells": 126, "mean_from_the_stack_with_no_layer": -0.432}, "r2SCAN": {"vacuum_step_hafnia_less_silica_eV": 0.344, "slab_gap_eV": 3.622, "highest_filled_state_shares": {"Si": 0.0, "O": 0.95, "Hf": 0.05, "P": 0.0, "Nd": 0.0}, "lowest_empty_state_shares": {"Si": 0.34, "O": 0.64, "Hf": 0.0, "P": 0.01, "Nd": 0.01}, "threshold_shift_V": -1.762, "largest_force_left_eV_per_angstrom": 0.083, "dopants": {"Nd": {"effective_coordination_number": 5.12, "oxygen_bond_angstrom": 2.393, "share_of_its_oxygens_on_Si": 0.25, "share_of_its_oxygens_on_Hf": 0.58}, "P": {"effective_coordination_number": 3.92, "oxygen_bond_angstrom": 1.539, "share_of_its_oxygens_on_Si": 0.17, "share_of_its_oxygens_on_Hf": 0.61}}, "Si_O_Si_bridges": 44, "oxygens_on_one_Si": 8, "O_O_bonds": 0}, "structure_from_the_learned_potentials": {"cell_angstrom": [10.5, 10.5, 30.0], "elements": "Si O O Si Si Si Si O O Si Si O Si O O O O O O Si O O Si O O O O Si O Si O Si O O O O O O Si O O O Si O Si O Si Si O Si O Si Si O O Si O O O O O O O Si O Si O O O O O O O O O Hf Hf Hf O O O Hf O Hf O Hf O Hf Hf Hf O O O Hf O O Hf Hf O O Hf Hf O O O Hf O O Hf O O Hf O O O O O Hf Hf O O Hf O O Hf O O Hf Hf O O O O O O O O O O O Hf O O O O O O O P O O O P P O O O P O O O P O P O O Nd O O Nd", "tags": "00011000001101010111011001100101111101110100111110001101111001001010101012121222221222212211211211212121112211121121212211221222211121121121112211111111111111111111111111", "positions_angstrom": [[0.76, 0.581, 5.834], [4.452, 4.374, 8.0], [8.65, 3.185, 6.724], [6.036, 3.606, 11.526], [10.065, 5.077, 10.29], [4.683, 7.5, 6.534], [5.706, 1.906, 5.927], [0.191, 9.733, 6.541], [2.17, 0.05, 5.182], [8.631, 1.666, 6.134], [6.389, 6.722, 10.601], [4.646, 3.264, 12.28], [9.533, 9.768, 7.684], [7.368, 7.793, 11.444], [4.379, 6.017, 5.921], [1.149, 5.39, 10.046], [1.183, 1.844, 6.76], [2.418, 8.695, 9.858], [9.87, 3.991, 11.434], [1.31, 0.798, 12.652], [5.341, 3.475, 5.662], [4.093, 1.872, 9.386], [8.247, 2.537, 14.869], [3.704, 10.429, 7.437], [3.813, 7.754, 7.89], [4.899, 7.423, 10.385], [9.318, 6.363, 10.879], [9.352, 4.511, 7.327], [2.787, 3.875, 6.024], [10.334, 4.073, 15.626], [4.206, 8.718, 5.544], [10.003, 3.245, 12.824], [0.005, 9.908, 9.006], [8.512, 3.197, 13.418], [6.739, 1.922, 14.587], [2.581, 1.744, 13.186], [7.197, 1.58, 5.384], [4.712, 6.339, 14.096], [2.172, 4.144, 9.973], [6.794, 2.172, 12.049], [8.646, 0.603, 7.377], [1.988, 3.289, 11.355], [1.56, 3.396, 6.971], [2.054, 3.38, 8.516], [4.622, 3.429, 9.271], [1.272, 7.604, 16.942], [9.089, 7.762, 11.688], [3.99, 8.43, 9.39], [6.095, 3.366, 9.923], [7.62, 7.162, 7.682], [9.89, 1.242, 5.141], [4.726, 0.668, 8.467], [3.06, 3.188, 12.593], [0.876, 10.129, 13.654], [8.622, 8.436, 7.68], [0.974, 9.454, 10.25], [7.077, 6.641, 9.132], [4.957, 9.819, 9.388], [5.53, 0.165, 13.127], [9.582, 4.357, 8.923], [0.354, 4.46, 6.692], [10.355, 8.61, 11.101], [4.675, 0.869, 5.207], [4.265, 4.461, 6.376], [1.518, 0.198, 11.145], [3.661, 10.243, 5.812], [3.736, 4.471, 10.187], [8.454, 5.859, 7.098], [9.054, 8.102, 13.263], [5.608, 1.663, 7.544], [0.011, 1.762, 12.57], [6.298, 7.531, 6.796], [1.798, 0.907, 17.34], [6.566, 1.571, 24.856], [10.103, 1.508, 21.246], [5.128, 1.57, 23.331], [9.601, 9.82, 14.573], [10.383, 5.065, 23.326], [6.24, 10.319, 23.044], [9.011, 5.064, 24.795], [3.714, 6.825, 22.851], [10.378, 1.569, 23.328], [5.58, 9.712, 18.186], [5.126, 8.571, 23.336], [3.712, 10.323, 22.848], [7.713, 10.318, 24.429], [8.972, 3.31, 22.843], [1.076, 5.654, 19.541], [7.716, 6.818, 24.429], [7.717, 3.315, 24.427], [0.02, 9.874, 16.329], [9.835, 6.384, 18.97], [3.755, 8.575, 24.808], [7.372, 8.929, 17.507], [4.638, 8.617, 21.242], [8.966, 6.82, 22.844], [9.424, 10.196, 20.504], [1.745, 9.408, 17.926], [1.314, 8.57, 24.856], [8.721, 3.757, 15.851], [2.463, 6.82, 24.433], [3.945, 0.051, 20.79], [6.249, 3.318, 23.035], [2.396, 1.264, 21.144], [5.146, 1.678, 21.148], [2.584, 3.171, 20.937], [1.0, 3.317, 23.036], [6.572, 5.066, 24.856], [10.345, 1.183, 17.217], [6.367, 5.276, 11.494], [4.97, 5.046, 21.194], [2.465, 3.317, 24.43], [10.075, 5.216, 21.185], [2.365, 5.259, 21.06], [0.992, 6.819, 23.043], [0.075, 10.379, 18.913], [0.99, 10.321, 23.042], [5.755, 3.475, 20.147], [2.461, 10.321, 24.432], [9.007, 8.57, 24.799], [7.644, 3.735, 20.495], [3.741, 6.824, 20.717], [3.756, 1.57, 24.805], [3.721, 3.316, 22.847], [9.5, 3.296, 20.627], [6.241, 6.82, 23.045], [1.32, 5.067, 24.856], [10.377, 8.57, 23.328], [5.132, 5.067, 23.332], [2.109, 7.382, 19.658], [9.046, 2.338, 18.643], [3.444, 9.176, 16.766], [8.963, 10.32, 22.842], [8.046, 0.478, 17.535], [3.022, 9.942, 19.243], [6.567, 8.569, 24.859], [10.106, 8.47, 21.228], [3.766, 3.185, 19.365], [1.314, 1.573, 24.857], [0.926, 3.531, 19.716], [8.849, 6.984, 20.518], [0.172, 5.631, 15.996], [3.76, 5.068, 24.801], [9.006, 1.564, 24.802], [5.74, 9.342, 15.863], [5.975, 4.752, 18.467], [9.266, 1.328, 15.276], [0.291, 3.972, 14.052], [6.708, 1.084, 13.207], [6.783, 6.984, 17.537], [7.706, 0.751, 20.032], [8.151, 8.774, 15.621], [3.735, 5.34, 14.636], [7.704, 1.476, 18.684], [0.654, 3.04, 16.53], [6.424, 2.222, 18.479], [2.022, 5.286, 17.63], [6.126, 6.237, 18.716], [4.196, 4.336, 15.647], [2.912, 4.546, 13.528], [8.319, 8.729, 19.338], [1.53, 6.209, 16.515], [6.992, 6.473, 19.981], [4.739, 9.973, 16.882], [7.966, 0.175, 13.251], [2.525, 6.207, 15.301], [3.197, 2.746, 17.186], [4.547, 0.95, 16.638], [4.74, 6.838, 18.958], [6.486, 8.407, 13.928]]}, "structure_after_r2SCAN": {"cell_angstrom": [10.5, 10.5, 30.0], "elements": "Si O O Si Si Si Si O O Si Si O Si O O O O O O Si O O Si O O O O Si O Si O Si O O O O O O Si O O O Si O Si O Si Si O Si O Si Si O O Si O O O O O O O Si O Si O O O O O O O O O Hf Hf Hf O O O Hf O Hf O Hf O Hf Hf Hf O O O Hf O O Hf Hf O O Hf Hf O O O Hf O O Hf O O Hf O O O O O Hf Hf O O Hf O O Hf O O Hf Hf O O O O O O O O O O O Hf O O O O O O O P O O O P P O O O P O O O P O P O O Nd O O Nd", "tags": "00011000001101010111011001100101111101110100111110001101111001001010101012121222221222212211211211212121112211121121212211221222211121121121112211111111111111111111111111", "positions_angstrom": [[0.76, 0.581, 5.834], [4.452, 4.374, 8.0], [8.65, 3.185, 6.724], [6.01, 3.592, 11.51], [10.053, 5.072, 10.301], [4.683, 7.5, 6.534], [5.706, 1.906, 5.927], [0.191, 9.733, 6.541], [2.17, 0.05, 5.182], [8.631, 1.666, 6.134], [6.372, 6.714, 10.605], [4.617, 3.237, 12.255], [9.533, 9.768, 7.684], [7.337, 7.778, 11.459], [4.379, 6.017, 5.921], [1.135, 5.4, 10.051], [1.183, 1.844, 6.76], [2.408, 8.69, 9.852], [9.88, 3.92, 11.368], [1.284, 0.78, 12.675], [5.341, 3.475, 5.662], [4.072, 1.867, 9.373], [8.181, 2.588, 14.793], [3.704, 10.429, 7.437], [3.813, 7.754, 7.89], [4.885, 7.414, 10.37], [9.292, 6.331, 10.933], [9.352, 4.511, 7.327], [2.787, 3.875, 6.024], [10.244, 4.163, 15.54], [4.206, 8.718, 5.544], [9.962, 3.21, 12.778], [-0.008, 9.902, 9.009], [8.452, 3.206, 13.321], [6.686, 1.94, 14.509], [2.534, 1.763, 13.191], [7.197, 1.58, 5.384], [4.676, 6.361, 14.033], [2.149, 4.148, 9.97], [6.755, 2.141, 11.98], [8.646, 0.603, 7.377], [1.977, 3.238, 11.302], [1.56, 3.396, 6.971], [2.054, 3.38, 8.516], [4.59, 3.429, 9.274], [1.163, 7.746, 16.71], [9.058, 7.749, 11.72], [3.979, 8.427, 9.394], [6.068, 3.367, 9.901], [7.62, 7.162, 7.682], [9.89, 1.242, 5.141], [4.726, 0.668, 8.467], [3.025, 3.19, 12.563], [0.856, 10.122, 13.684], [8.622, 8.436, 7.68], [0.954, 9.434, 10.266], [7.079, 6.66, 9.134], [4.959, 9.812, 9.375], [5.504, 0.142, 13.065], [9.582, 4.357, 8.923], [0.354, 4.46, 6.692], [10.323, 8.58, 11.089], [4.675, 0.869, 5.207], [4.265, 4.461, 6.376], [1.5, 0.162, 11.171], [3.661, 10.243, 5.812], [3.71, 4.487, 10.175], [8.454, 5.859, 7.098], [9.007, 8.119, 13.28], [5.608, 1.663, 7.544], [-0.029, 1.724, 12.548], [6.298, 7.531, 6.796], [1.664, 1.024, 17.267], [6.407, 1.843, 24.738], [9.948, 1.772, 21.13], [4.969, 1.842, 23.213], [9.551, 9.876, 14.59], [10.224, 5.337, 23.208], [6.081, 10.591, 22.926], [8.852, 5.336, 24.677], [3.555, 7.097, 22.733], [10.219, 1.841, 23.21], [5.434, 9.95, 18.094], [4.966, 8.843, 23.218], [3.553, 10.595, 22.73], [7.554, 10.59, 24.311], [8.813, 3.582, 22.725], [0.912, 5.915, 19.38], [7.557, 7.089, 24.311], [7.558, 3.586, 24.309], [-0.133, 9.957, 16.364], [9.688, 6.691, 18.85], [3.596, 8.847, 24.69], [7.218, 9.167, 17.461], [4.478, 8.881, 21.12], [8.807, 7.092, 22.726], [9.257, 10.454, 20.441], [1.615, 9.471, 17.924], [1.155, 8.842, 24.738], [8.626, 3.848, 15.732], [2.304, 7.092, 24.315], [3.803, 0.334, 20.686], [6.09, 3.59, 22.917], [2.275, 1.574, 21.044], [5.022, 1.952, 21.03], [2.445, 3.471, 20.822], [0.84, 3.589, 22.918], [6.413, 5.338, 24.738], [10.248, 1.314, 17.204], [6.345, 5.262, 11.47], [4.79, 5.301, 21.054], [2.306, 3.589, 24.312], [9.929, 5.496, 21.051], [2.2, 5.578, 20.895], [0.833, 7.091, 22.925], [-0.04, 10.556, 18.885], [0.831, 10.592, 22.924], [5.615, 3.731, 20.017], [2.302, 10.593, 24.314], [8.848, 8.841, 24.681], [7.51, 4.018, 20.337], [3.585, 7.109, 20.584], [3.597, 1.842, 24.687], [3.562, 3.588, 22.729], [9.353, 3.561, 20.52], [6.082, 7.092, 22.927], [1.16, 5.339, 24.738], [10.218, 8.842, 23.21], [4.973, 5.339, 23.214], [1.95, 7.685, 19.413], [8.927, 2.556, 18.546], [3.302, 9.327, 16.733], [8.804, 10.592, 22.724], [7.902, 0.707, 17.442], [2.878, 10.196, 19.167], [6.408, 8.841, 24.741], [9.954, 8.719, 21.117], [3.619, 3.415, 19.233], [1.155, 1.845, 24.739], [0.772, 3.805, 19.595], [8.694, 7.233, 20.426], [0.073, 5.741, 15.816], [3.601, 5.34, 24.683], [8.847, 1.836, 24.684], [5.574, 9.508, 15.774], [5.823, 4.999, 18.336], [9.223, 1.409, 15.206], [0.24, 3.965, 13.986], [6.673, 1.073, 13.154], [6.632, 7.223, 17.425], [7.546, 1.009, 19.932], [8.01, 8.925, 15.566], [3.645, 5.398, 14.536], [7.57, 1.722, 18.581], [0.556, 3.186, 16.502], [6.302, 2.475, 18.35], [1.901, 5.457, 17.489], [5.974, 6.478, 18.603], [4.001, 4.37, 15.565], [2.865, 4.613, 13.384], [8.133, 8.988, 19.28], [1.427, 6.342, 16.338], [6.837, 6.716, 19.866], [4.578, 10.158, 16.787], [7.93, 0.178, 13.2], [2.426, 6.299, 15.123], [3.008, 2.876, 17.131], [4.364, 1.124, 16.513], [4.584, 7.08, 18.836], [6.446, 8.499, 13.949]]}, "notes_on_the_results": {"known_limit": "Where our DFT code holds a lanthanide's 4f shell in the core, it uses pslibrary's PAW files with an added f projector. That projector was set by agreement with VASP, so a repeat in VASP isn't wholly independent. "}, "run_times": ["melt and quench of 2 cells with the learned potential PET-MAD, 64 runs (170 atoms): 2,519 to 5,143 s each on 4 vCPUs (AMD EPYC, Intel Xeon).", "r²SCAN relaxation in our DFT code, 127 runs (170 atoms): 147 to 1,183 s each on 16 vCPUs (AMD EPYC, Intel Xeon).", "HSE06 single point in our DFT code, 4 runs (170 atoms): 701 to 963 s each on 16 vCPUs (Intel Xeon).", "r²SCAN relaxation in our DFT code (170 atoms): 905 s on 16 vCPUs (Intel Xeon)."]}